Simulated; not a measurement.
{"formula": "Ca2YZrAs4", "space_group": "P2/m", "property": "plasma frequency and Fermi velocity", "method": {"name": "r²SCAN", "program": "The DFT code and BoltzTraP2 26.3.1", "known_error": "In our tests on 28 metals, its plasma frequencies missed the measured ones by 13% in the median and were mostly too high, most of all in the magnets Fe and FeSn, at 1.7 and 2.6 times the measured."}, "notes": ["BoltzTraP2 interpolated the bands from 288 irreducible k-points. The sums over the Fermi surface are at 300 K, without spin–orbit coupling. The plasma frequency is Drude's, unscreened. All electrons are taken to have one mean free path λ, which isn't calculated. Correlations that make electrons heavier are left out."], "structure": {"cell": {"a": 7.049, "b": 4.047, "c": 7.221, "beta": 108.73}, "sites": [["Ca", "1a", 0, 0, 0], ["Ca", "1e", 0.5, 0.5, 0], ["Y", "1f", 0, 0.5, 0.5], ["Zr", "1g", 0.5, 0, 0.5], ["As", "2m", 0.256, 0, 0.7332], ["As", "2n", 0.2679, 0.5, 0.2723]], "relaxed_in": "r²SCAN", "starting_structure": "a calculated one from the Alexandria database"}, "values": {"plasma_frequency_eV": 2.9, "rms_fermi_velocity_1e5_m_per_s": 4.93, "resistivity_times_mean_free_path_1e-16_ohm_m2": 30.9, "lowest_plasma_frequency_eV": 2.33, "highest_plasma_frequency_eV": 3.17, "resistivity_times_mean_free_path_along_best_axis_1e-16_ohm_m2": 26.1, "resistivity_times_mean_free_path_along_worst_axis_1e-16_ohm_m2": 48.2}, "ground_state": {"method": "r²SCAN", "program": "dft", "energy_above_hull_meV_per_atom": 58, "magnetic_order": "none"}, "notes_on_the_results": {"notes": ["The plasma frequency is 3.17 eV along a, 3.13 along b and 2.33 normal to the ab plane, with a root mean square of 2.90. On their own k-mesh, these sums have 0.32 states per eV and atom at the Fermi level.", "The resistivity times λ is 26.1 × 10⁻¹⁶ Ω m² along b, 26.2 at 3° from a and 48.2 at 3° from the normal to the ab plane, with a harmonic mean of 30.9."]}, "run_times": {"this_property": ["r²SCAN single point with band energies, 3 runs (8 atoms, 240 k-points): from 11 s (bands at 113 k-points) to 14 s (bands at 320 k-points) on 16 vCPUs (AMD EPYC), summing to 36 s.", "BoltzTraP2, band interpolation and Boltzmann transport, 2 runs (8 atoms, 5 bands): 5 s (113 irreducible k-points) and 5 s (288 irreducible k-points) on 4 vCPUs (AMD EPYC).", "Together these used 10 vCPU-minutes."]}}